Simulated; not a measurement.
{"material": "amorphous SiO₂/largely crystalline HfO₂ with an oxide layer of 75% Yb and 25% Sr", "family": "dipole layers between amorphous silica and largely crystalline hafnia", "design": {"dopant": "Yb", "codopant": "Sr", "share": 25}, "added_cations_1e14_per_cm2": {"Sr": 1.81, "Yb": 5.44}, "method": "Learned potentials made this structure. NEP89 quenched the two films, and PET-MAD relaxed them, and then, with every mass set to 25 u, melted the middle of the stack at 5000 K, held it at 3200 K for 4.5 ps, cooled it to 1400 K in 9 ps and then to 100 K, and relaxed it. r²SCAN in VASP at 420 eV (PAW, Γ point, dipole correction) then relaxed it for up to 12 steps, towards 0.12 eV/Å. Atoms tagged 0 stayed where the potentials put them, and those tagged 2 moved as one body. A threshold shift is the vacuum step of a blank, which is the same stack with a layer of HfO₂, less this stack's. The learned potential is poor for open 4f shells, so it melted Lu in place of Yb, and only the DFT relaxation tells the two apart. There Yb is trivalent, with its 4f electrons held in the core, so their levels are left out of the gap. Our DFT code has no PAW file of Eu, Gd or Yb with 4f in the core, so VASP calculated these cells. The undoped ones are our DFT code's.", "check_against_measurements": "This method missed its check: for six elements, differences between mean shifts were 0.32 V off, where 0.25 was allowed and predicting no change gives 0.44. That supports a large change's direction, and not its size. The other quantities are unchecked. Measured with Sr alone, in other stacks: the most negative of five caps of unknown dose (Kirsch et al., Applied Physics Letters, 2008), whose shifts were 0.25 to 0.6 V in size (Sivasubramani et al., VLSI Symposium 2007). No measured shift was compared for Yb.", "limits": "There is no silicon channel, gate metal or fixed charge, and the layer was put at the interface by hand. The potentials have no explicit long-range electrostatics. PET-MAD's energies favour large dipoles more than r²SCAN's do, so it probably exaggerates differences between layers. The slab's free faces can set its gap. The melt's height is fixed by an assumed volume for each oxide, which the added thickness mostly repeats.", "note": "This is one small glass. Its step scatters from glass to glass by 0.6 to 1.2 V, depending on the layer, so only the mean of many is a prediction. A state's shares are of its weight inside VASP's PAW spheres, and another division would give other shares.", "zero_of_the_shifts": "The blank only adds HfO₂ to HfO₂, which should shift nothing, yet its vacuum step lies 0.26 ± 0.05 V from that of the stack with no layer, for an unknown cause. So the zero of these shifts is unsure by about that much, and those from the blank were mostly more negative than the measured ones.", "threshold_shift_of_all_cells_V": {"mean": -0.468, "standard_error": 0.078, "cells": 127, "mean_from_the_stack_with_no_layer": -0.205}, "r2SCAN": {"vacuum_step_hafnia_less_silica_eV": -1.186, "slab_gap_eV": 3.736, "highest_filled_state_shares": {"O": 0.98, "Si": 0.01, "Hf": 0.0, "Yb": 0.0, "Sr": 0.01}, "lowest_empty_state_shares": {"O": 0.19, "Si": 0.02, "Hf": 0.52, "Yb": 0.27, "Sr": 0.01}, "threshold_shift_V": -0.433, "largest_force_left_eV_per_angstrom": 0.119, "dopants": {"Sr": {"effective_coordination_number": 4.76, "oxygen_bond_angstrom": 2.517, "share_of_its_oxygens_on_Si": 1.0, "share_of_its_oxygens_on_Hf": 0.09}, "Yb": {"effective_coordination_number": 5.0, "oxygen_bond_angstrom": 2.177, "share_of_its_oxygens_on_Si": 0.56, "share_of_its_oxygens_on_Hf": 0.64}}, "Si_O_Si_bridges": 39, "oxygens_on_one_Si": 18, "O_O_bonds": 0}, "structure_from_the_learned_potentials": {"cell_angstrom": [10.5, 10.5, 29.0], "elements": "O O O O O O Si Si O Si Si O Si Si O O O Si O O O O O Si O Si O O O O O O Si O O Si Si Si O Si O O O O Si O O O Si O O Si Si Si O Si O O O Si O Si O O O Si O O O Si O O O Hf O Hf O O Hf O O O O O Hf Hf O O O O O O Hf O Hf O O O O Hf O O O O O O Hf Hf Hf Hf O O Hf O O O Hf Hf O O O Hf O O O Hf Hf Hf O Hf O O O Hf Hf O O Hf O O O O O Hf Yb O Yb O O O O O Yb Yb O Sr Yb Sr O O Yb O O", "tags": "0100101101011100000011111000011001011101100101010000111000100011111111112112211222121222121121121111222111121211222221222121222221211211121121111111111111111111111", "positions_angstrom": [[6.141, 8.973, 7.299], [8.515, 0.07, 18.432], [9.391, 1.949, 9.059], [10.166, 5.298, 6.253], [0.858, 7.731, 9.908], [6.963, 2.756, 8.411], [8.334, 3.238, 9.195], [9.126, 1.023, 14.221], [1.742, 6.793, 5.481], [4.193, 8.761, 10.511], [8.683, 5.002, 6.859], [8.91, 0.388, 11.104], [7.881, 9.128, 14.769], [1.583, 3.676, 15.464], [5.403, 3.307, 6.453], [3.148, 7.397, 7.657], [1.824, 9.548, 7.982], [3.17, 6.574, 6.253], [3.683, 3.306, 8.431], [4.172, 9.455, 9.048], [5.024, 9.926, 11.335], [10.036, 5.789, 14.39], [8.19, 6.557, 11.534], [3.23, 3.302, 9.983], [4.977, 7.33, 10.375], [0.199, 6.823, 6.003], [8.494, 9.266, 6.575], [4.538, 7.1, 5.524], [6.724, 8.22, 5.003], [4.22, 2.092, 10.593], [1.58, 9.14, 14.706], [7.877, 6.436, 6.637], [0.592, 8.653, 8.569], [1.746, 2.99, 10.319], [10.077, 9.801, 9.052], [9.041, 0.43, 9.536], [0.548, 5.386, 13.232], [4.422, 0.987, 11.739], [7.638, 0.006, 8.813], [8.539, 5.001, 11.762], [1.591, 2.007, 15.452], [3.407, 5.007, 6.504], [8.854, 4.558, 8.432], [1.495, 6.416, 12.365], [5.357, 8.448, 5.942], [9.291, 0.792, 15.819], [4.016, 9.436, 6.284], [3.081, 0.742, 12.583], [8.147, 7.855, 5.793], [7.968, 3.675, 6.173], [6.979, 1.038, 6.466], [7.304, 10.127, 7.286], [0.243, 9.203, 13.869], [5.007, 5.654, 9.965], [5.668, 1.55, 12.642], [4.506, 4.257, 7.42], [0.11, 7.644, 7.405], [5.345, 5.358, 8.333], [7.751, 4.701, 13.191], [3.329, 9.028, 7.732], [9.567, 7.525, 5.025], [6.842, 2.643, 6.801], [8.289, 3.692, 10.746], [6.827, 2.372, 14.974], [10.373, 2.594, 20.212], [5.59, 2.516, 13.921], [3.622, 4.891, 10.364], [0.281, 8.623, 12.337], [6.039, 5.155, 11.051], [1.36, 7.762, 11.461], [7.872, 10.489, 13.833], [4.898, 6.458, 14.967], [10.346, 3.597, 23.995], [5.404, 8.141, 15.853], [5.106, 2.862, 17.633], [10.344, 10.288, 22.469], [5.094, 9.169, 22.182], [8.662, 5.153, 18.467], [6.771, 4.183, 18.416], [5.094, 6.447, 21.983], [5.095, 3.918, 22.173], [6.842, 3.598, 23.992], [5.433, 0.14, 18.241], [8.594, 9.173, 22.176], [5.024, 6.741, 19.743], [6.844, 5.036, 22.463], [10.347, 6.404, 23.934], [10.342, 1.154, 23.946], [9.128, 2.587, 18.04], [1.593, 9.168, 22.178], [10.31, 5.305, 20.408], [3.389, 5.236, 20.303], [1.593, 7.695, 23.566], [3.321, 0.141, 20.328], [0.131, 1.703, 16.923], [8.595, 3.922, 22.18], [5.529, 7.852, 17.817], [3.455, 2.57, 19.852], [6.866, 2.537, 19.654], [6.921, 9.23, 18.669], [5.102, 1.196, 21.985], [8.594, 6.45, 21.98], [3.341, 8.844, 23.997], [6.835, 0.045, 20.373], [6.837, 8.056, 14.097], [7.106, 9.429, 16.192], [5.068, 1.274, 19.848], [1.594, 2.448, 23.571], [8.582, 6.656, 19.838], [5.094, 7.697, 23.569], [0.134, 3.814, 16.289], [2.841, 4.221, 16.338], [10.346, 5.034, 22.463], [3.345, 6.401, 23.938], [1.599, 6.445, 21.98], [10.342, 8.845, 23.993], [3.344, 10.282, 22.468], [1.722, 6.664, 19.965], [6.843, 6.404, 23.937], [6.844, 8.846, 23.995], [8.595, 1.202, 21.985], [1.64, 1.298, 19.864], [1.596, 3.915, 22.176], [8.502, 7.966, 18.286], [3.345, 3.595, 23.994], [3.345, 5.034, 22.464], [8.593, 7.7, 23.565], [5.096, 2.45, 23.567], [3.347, 1.153, 23.938], [8.632, 1.462, 19.871], [1.59, 1.195, 21.988], [6.746, 7.838, 20.132], [4.941, 5.278, 18.225], [6.844, 10.288, 22.47], [10.399, 4.097, 18.802], [10.395, 0.031, 20.324], [6.77, 5.318, 20.18], [8.595, 2.45, 23.572], [4.446, 9.821, 15.534], [1.092, 0.308, 18.0], [6.849, 1.155, 23.946], [1.511, 2.769, 18.301], [4.373, 2.001, 14.938], [3.244, 4.041, 18.523], [6.099, 5.933, 12.983], [10.456, 0.306, 13.557], [5.719, 1.05, 16.35], [5.212, 4.082, 13.719], [10.15, 4.688, 12.038], [0.024, 7.711, 19.838], [3.309, 7.754, 19.642], [1.57, 5.346, 18.448], [10.187, 9.288, 18.555], [2.808, 0.376, 14.585], [9.27, 2.54, 13.811], [7.637, 8.937, 11.554], [4.938, 4.5, 15.83], [0.163, 2.202, 11.697], [2.822, 8.481, 11.324], [9.426, 8.641, 14.704], [8.657, 4.222, 15.064], [7.015, 4.664, 16.445], [1.551, 4.242, 13.933]]}, "structure_after_r2SCAN": {"cell_angstrom": [10.5, 10.5, 29.0], "elements": "O O O O O O Si Si O Si Si O Si Si O O O Si O O O O O Si O Si O O O O O O Si O O Si Si Si O Si O O O O Si O O O Si O O Si Si Si O Si O O O Si O Si O O O Si O O O Si O O O Hf O Hf O O Hf O O O O O Hf Hf O O O O O O Hf O Hf O O O O Hf O O O O O O Hf Hf Hf Hf O O Hf O O O Hf Hf O O O Hf O O O Hf Hf Hf O Hf O O O Hf Hf O O Hf O O O O O Hf Yb O Yb O O O O O Yb Yb O Sr Yb Sr O O Yb O O", "tags": "0100101101011100000011111000011001011101100101010000111000100011111111112112211222121222121121121111222111121211222221222121222221211211121121111111111111111111111", "positions_angstrom": [[6.141, 8.973, 7.299], [8.722, -0.055, 18.394], [9.391, 1.949, 9.059], [10.166, 5.298, 6.253], [0.934, 7.724, 9.883], [6.963, 2.756, 8.411], [8.343, 3.234, 9.197], [9.31, 0.939, 14.231], [1.742, 6.793, 5.481], [4.286, 8.739, 10.487], [8.683, 5.002, 6.859], [8.935, 0.378, 11.104], [8.084, 9.031, 14.761], [1.817, 3.607, 15.412], [5.403, 3.307, 6.453], [3.148, 7.397, 7.657], [1.824, 9.548, 7.982], [3.17, 6.574, 6.253], [3.683, 3.306, 8.431], [4.172, 9.455, 9.048], [5.2, 9.868, 11.274], [10.26, 5.725, 14.352], [8.389, 6.508, 11.52], [3.373, 3.233, 10.016], [5.025, 7.302, 10.305], [0.199, 6.823, 6.003], [8.494, 9.266, 6.575], [4.538, 7.1, 5.524], [6.724, 8.22, 5.003], [4.441, 2.047, 10.532], [1.788, 9.069, 14.624], [7.877, 6.436, 6.637], [0.592, 8.653, 8.569], [1.923, 2.864, 10.429], [10.077, 9.801, 9.052], [9.039, 0.43, 9.532], [0.757, 5.314, 13.182], [4.647, 0.938, 11.677], [7.638, 0.006, 8.813], [8.729, 4.96, 11.76], [1.827, 1.938, 15.382], [3.407, 5.007, 6.504], [8.854, 4.558, 8.432], [1.667, 6.36, 12.299], [5.357, 8.448, 5.942], [9.547, 0.669, 15.813], [4.016, 9.436, 6.284], [3.324, 0.688, 12.544], [8.147, 7.855, 5.793], [7.968, 3.675, 6.173], [6.979, 1.038, 6.466], [7.304, 10.127, 7.286], [0.421, 9.129, 13.835], [5.083, 5.637, 9.972], [5.907, 1.487, 12.573], [4.506, 4.257, 7.42], [0.11, 7.644, 7.405], [5.345, 5.358, 8.333], [7.962, 4.658, 13.196], [3.329, 9.028, 7.732], [9.567, 7.525, 5.025], [6.842, 2.643, 6.801], [8.386, 3.672, 10.753], [7.065, 2.234, 14.94], [10.611, 2.494, 20.158], [5.834, 2.412, 13.884], [3.75, 4.814, 10.422], [0.383, 8.536, 12.313], [6.176, 5.197, 11.03], [1.478, 7.718, 11.422], [8.063, 10.395, 13.838], [5.119, 6.371, 14.97], [10.574, 3.504, 23.913], [5.605, 8.062, 15.834], [5.33, 2.757, 17.587], [10.572, 10.194, 22.387], [5.323, 9.076, 22.1], [8.889, 5.021, 18.432], [6.992, 4.072, 18.38], [5.322, 6.354, 21.901], [5.323, 3.824, 22.091], [7.071, 3.505, 23.91], [5.664, 0.032, 18.197], [8.822, 9.079, 22.094], [5.256, 6.634, 19.679], [7.073, 4.943, 22.381], [10.575, 6.31, 23.852], [10.57, 1.061, 23.864], [9.405, 2.453, 17.985], [1.822, 9.074, 22.096], [10.549, 5.209, 20.34], [3.615, 5.127, 20.24], [1.822, 7.602, 23.484], [3.55, 0.047, 20.26], [0.401, 1.617, 16.862], [8.824, 3.829, 22.098], [5.743, 7.75, 17.782], [3.696, 2.458, 19.783], [7.116, 2.42, 19.572], [7.139, 9.119, 18.633], [5.33, 1.103, 21.903], [8.823, 6.357, 21.898], [3.57, 8.75, 23.914], [7.051, -0.061, 20.314], [7.034, 7.967, 14.083], [7.31, 9.317, 16.185], [5.3, 1.167, 19.786], [1.823, 2.355, 23.489], [8.816, 6.543, 19.771], [5.322, 7.603, 23.487], [0.377, 3.732, 16.252], [3.078, 4.126, 16.297], [10.575, 4.941, 22.381], [3.573, 6.308, 23.856], [1.827, 6.351, 21.898], [10.571, 8.752, 23.911], [3.573, 10.188, 22.386], [1.951, 6.553, 19.894], [7.072, 6.311, 23.855], [7.073, 8.752, 23.913], [8.824, 1.109, 21.903], [1.877, 1.194, 19.796], [1.825, 3.822, 22.094], [8.717, 7.851, 18.24], [3.574, 3.502, 23.911], [3.574, 4.94, 22.381], [8.822, 7.607, 23.483], [5.324, 2.357, 23.485], [3.575, 1.06, 23.856], [8.879, 1.349, 19.801], [1.819, 1.102, 21.906], [6.976, 7.72, 20.078], [5.173, 5.165, 18.172], [7.073, 10.194, 22.388], [10.638, 3.989, 18.749], [10.621, -0.068, 20.253], [6.996, 5.21, 20.119], [8.823, 2.356, 23.49], [4.656, 9.737, 15.508], [1.322, 0.215, 17.939], [7.077, 1.062, 23.863], [1.752, 2.662, 18.256], [4.606, 1.894, 14.884], [3.473, 3.935, 18.481], [6.274, 5.849, 12.993], [10.619, 0.225, 13.511], [5.925, 0.952, 16.318], [5.469, 3.986, 13.711], [10.333, 4.609, 12.007], [0.264, 7.598, 19.742], [3.542, 7.626, 19.578], [1.803, 5.221, 18.401], [10.411, 9.187, 18.477], [3.043, 0.3, 14.532], [9.485, 2.465, 13.844], [7.801, 8.851, 11.552], [5.169, 4.405, 15.813], [0.223, 2.115, 11.657], [2.925, 8.469, 11.322], [9.632, 8.555, 14.708], [8.899, 4.162, 15.049], [7.241, 4.524, 16.415], [1.779, 4.197, 13.894]]}, "run_times": ["melt and quench of 2 cells with the learned potential PET-MAD, 64 runs (163 atoms): 2,283 to 5,986 s each on 4 vCPUs (AMD EPYC, Intel Xeon).", "r²SCAN relaxation in VASP, 127 runs (163 atoms): 1,312 to 5,011 s each on 16 vCPUs (AMD EPYC, Intel Xeon).", "HSE06 single point in VASP, 4 runs (163 atoms): 970 to 1,998 s each on 16 vCPUs (AMD EPYC)."]}